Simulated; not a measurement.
{"formula": "Li3GaAl2O6", "space_group": "C2/m", "property": "relaxed structure and formation energy", "method": {"name": "r²SCAN", "program": "dft", "known_error": "On oxides and halides in our tests, it missed measured formation enthalpies by 0.07 eV per atom and volumes by 1% on average. Its competing phases and elements may have used any of our builds. Put on one zero, their energies agreed within 0.13 meV per atom in nine of ten, but about one magnetic run in fifty ended in another state."}, "notes": ["A learned potential took the relaxation's first steps, and DFT finished it. No distortion of lower symmetry was looked for, except any that an order of spins or orbitals brings, so the crystal may be unstable against one.", "The hull is built from a list of measured and predicted phases of these elements, in the same method. Most of those were relaxed by a learned potential and then loosely by DFT, which in a few left the potential's cell as it was.", "A label such as Li1 counts that element's sites, in the structure's order.", "The formation energy is relative to bcc Li, α-Ga, fcc Al and O₂ molecules.", "Our list of phases has no other structure of this formula, so none was compared.", "The gap in r²SCAN is typically 20 to 30% too narrow, by our tests."], "structure": {"cell": {"a": 4.911, "b": 8.507, "c": 5.025, "beta": 109.02}, "sites": [["Li", "2a", 0, 0, 0], ["Li", "4g", 0, 0.3322, 0], ["Ga", "2d", 0, 0.5, 0.5], ["Al", "4h", 0, 0.1667, 0.5], ["O", "4i", 0.2293, 0, 0.719], ["O", "8j", 0.2444, 0.3283, 0.7179]], "relaxed_in": "r²SCAN", "before_relaxation": {"source": "a calculated one from the Alexandria database", "space_group": "C2/m", "cell": {"a": 4.973, "b": 8.614, "c": 5.1, "beta": 109.03}, "sites": [["Li", "2a", 0, 0, 0], ["Li", "4g", 0, 0.3329, 0], ["Ga", "2d", 0, 0.5, 0.5], ["Al", "4h", 0, 0.1665, 0.5], ["O", "4i", 0.2284, 0, 0.7185], ["O", "8j", 0.2447, 0.3279, 0.7171]]}}, "values": {"formation_energy_eV_per_atom": -2.697, "energy_above_hull_meV_per_atom": 21, "cohesive_energy_eV_per_atom": 5.35, "band_gap_eV": 6.16, "gap_is_direct": false, "least_direct_gap_eV": 6.41, "density_g_per_cm3": 4.02, "volume_Å3_per_atom": 8.27, "magnetic_order": "none", "dimensions_of_bonding": 3, "is_polar": false, "nearest_neighbours_Å": {"Al–O": 1.92, "Ga–O": 1.98, "Li–O": 2.07}, "neighbours": {"Li1": "6 O (2 at 2.07 and 4 at 2.13 Å) [LiO₆ octahedron, angles 83 to 97°]", "Li2": "6 O (2 at 2.07 and 4 at 2.14 Å) [LiO₆ octahedron, angles 83 to 98°]", "Ga": "6 O at 1.98 Å [GaO₆ octahedron, angles 85 to 95°]", "Al": "6 O at 1.92 Å [AlO₆ octahedron, angles 85 to 94°]", "O1": "2 Al at 1.92 Å, 1 Ga at 1.98 Å and 3 Li (1 at 2.07 and 2 at 2.14 Å)", "O2": "2 Al at 1.92 Å, 1 Ga at 1.98 Å and 3 Li (1 at 2.07, 1 at 2.13 and 1 at 2.14 Å)"}, "shortest_distances_of_other_pairs_Å": {"Li–Li": 2.83, "Al–Al": 2.84, "Ga–Al": 2.84, "Li–Al": 2.88, "Li–Ga": 2.88}, "lowest_mixture_of_other_formulas": [{"formula": "LiAlO2", "space_group": "R-3m", "share_of_atoms": 0.667, "formation_energy_eV_per_atom": -2.968, "structure_is_from": "the Materials Project"}, {"formula": "LiGaO2", "space_group": "Pna2_1", "share_of_atoms": 0.333, "formation_energy_eV_per_atom": -2.217, "structure_is_from": "the Materials Project"}], "energy_above_that_mixture_meV_per_atom": 21}, "notes_on_the_results": {"notes": ["Through its 6 O, each Li shares edges with 6 Li, 2 Ga and 4 Al, and corners with 2 Ga and 4 Al. Through its 6 O, Ga shares edges with 6 Li and 6 Al, and corners with 6 Li. Through its 6 O, Al shares edges with 6 Li, 3 Ga and 3 Al, and corners with 6 Li.", "No moments survive from a start with parallel spins.", "The band gap is indirect, from the zone-boundary point k = (0, 1, 0) to Γ. The least direct gap lies at Γ. Here k is in the reciprocal axes of the conventional cell."]}, "run_times": {"relaxation_and_ground_state": ["The learned potential PET-MAD, first guess at the structure, which DFT may not use (12 atoms): 9 s on 4 vCPUs (AMD EPYC).", "r²SCAN single point, 2 runs (12 atoms): 8 s (100 k-points, spin-polarised) and 20 s (448 k-points) on 4 vCPUs (Intel Xeon).", "r²SCAN relaxation (12 atoms, 100 k-points, 5 steps): 14 s on 4 vCPUs (Intel Xeon).", "r²SCAN single point with band energies (12 atoms, 100 k-points, bands at 193 k-points): 4 s on 16 vCPUs (AMD EPYC).", "r²SCAN single point with band energies, 2 runs (12 atoms, 100 k-points): 3 s (bands at 21 k-points) and 8 s (bands at 11 k-points) on 4 vCPUs.", "Together these used 5.2 vCPU-minutes."]}}